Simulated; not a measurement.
{"formula": "TiNI", "space_group": "Pmmn", "property": "one free layer's structure and bands, and the energy to peel it off the crystal", "method": {"name": "r²SCAN+rVV10, with HSE06 for the gap that is marked so", "program": "dft", "known_error": "In our tests its exfoliation energies lay within the wide scatter of measurements for three crystals and 35% under the one measurement for a fourth, the gaps of 11 monolayers were on average a fifth narrower than tunnelling spectra give on a substrate (which itself narrows them), and the ionisation energies of three dichalcogenides were within 0.15 eV of the usual values on a substrate, so that with the narrow gaps their affinities came out 0.4 to 0.6 eV too large, while wide-gap BN's ionisation energy was 1.5 eV too small. Those tests were all without HSE06."}, "notes": ["The layer's other figures leave out spin–orbit coupling.", "The shortest contact between the crystal's layers is I–I.", "The layer was relaxed with about 14 Å of vacuum between its images, keeping its symmetry, and wasn't tested for distortions or unstable vibrations. Its cell is converged to about 0.3% by its stress, with any steps made between relaxations in fixed cells.", "The space group and the ground state are the bulk crystal's, as are the sizes of the errors in the later notes, though their warnings about the method hold for the layer too."], "caution": "Some of these results are doubtful; see the notes after them.", "structure": {"free_layer": {"layer_group_in_its_standard_setting": "pmmn", "cell": {"a": 3.521, "b": 3.928, "gamma": 90.0}, "columns": ["element", "x", "y", "height_Å"], "atoms": [["Ti", 0.75, 0.75, -0.703], ["Ti", 0.25, 0.25, 0.703], ["N", 0.75, 0.25, -0.308], ["N", 0.25, 0.75, 0.308], ["I", 0.25, 0.75, -2.892], ["I", 0.75, 0.25, 2.892]], "relaxed_in": "r²SCAN+rVV10"}, "bulk_crystal": {"origin_choice": 2, "cell": {"a": 3.521, "b": 3.928, "c": 9.026}, "sites": [["Ti", "2a", 0.25, 0.25, 0.0777], ["N", "2b", 0.25, 0.75, 0.0342], ["I", "2b", 0.25, 0.75, 0.6796]], "relaxed_in": "r²SCAN+rVV10", "starting_structure": "a measured one from the Crystallography Open Database"}}, "values": {"exfoliation_energy_meV_per_Å2": 17.5, "exfoliation_energy_meV_per_atom": 40, "layer_band_gap_eV": 0.16, "layer_gap_is_direct": true, "layer_valence_top_at": "Γ", "layer_conduction_bottom_at": "Γ", "layer_band_gap_hse06_eV": 0.65, "layer_band_gap_with_spin_orbit_eV": 0.11, "layer_ionisation_energy_eV": 5.57, "layer_electron_affinity_eV": 5.41, "layer_magnetic_order": "none", "layer_thickness_between_outermost_nuclei_Å": 5.78, "layer_strain_when_freed_percent": 0.0, "layer_spacing_in_the_crystal_Å": 9.03, "shortest_contact_between_layers_Å": 4.18}, "ground_state": {"method": "r²SCAN+rVV10", "program": "dft", "energy_above_hull_meV_per_atom": 0, "magnetic_order": "none"}, "notes_on_the_results": {"notes": ["Where the edges lie is less sure than the gap, since other valleys may come close.", "In HSE06, by the DFT code, at the same positions and without spin–orbit coupling, the layer's gap is 0.65 eV, direct or nearly so. The crystal's gap in HSE06 is 0.54 eV.", "In the DFT code's r²SCAN+rVV10, the layer's gap is 0.11 eV with spin–orbit coupling and 0.16 eV without. The gaps alone don't show whether it has inverted the bands.", "The remaining notes are on the crystal's structure and ground state.", "In r²SCAN+rVV10, a gap as narrow as this crystal's is often half the real one, or less."]}, "run_times": {"this_property": ["r²SCAN+rVV10 single point, 5 runs (6 atoms): from 9 s to 16 s (both of those: 1,792 k-points) on 16 vCPUs (AMD EPYC), summing to 68 s.", "r²SCAN+rVV10 single point, 3 runs (6 atoms, cell with vacuum): from 9 s (40 k-points) to 16 s (224 k-points) on 4 vCPUs (AMD EPYC), summing to 36 s.", "r²SCAN+rVV10 relaxation in a fixed cell, 3 runs (6 atoms, 224 k-points, cell with vacuum): from 10 s (3 steps) to 13 s (5 steps) on 16 vCPUs (AMD EPYC), summing to 34 s.", "r²SCAN+rVV10 single point with band energies, 2 runs (6 atoms, 72 k-points, bands at 111 k-points, cell with vacuum): 8 to 12 s each on 16 vCPUs (AMD EPYC).", "r²SCAN+rVV10 single point with band energies, 8 runs (6 atoms, 72 k-points, cell with vacuum): from 10 s (bands at 6 k-points) to 14 s (bands at 7 k-points) on 4 vCPUs (AMD EPYC), summing to 97 s.", "HSE06 single point with band energies, 6 runs (6 atoms): from 16 s (120 k-points, bands at 2 k-points) to 26 s (50 k-points, bands at 7 k-points) on 16 vCPUs (AMD EPYC), summing to 2.0 min.", "HSE06 single point, 2 runs (6 atoms): 31 s (120 k-points) and 54 s (50 k-points) on 16 vCPUs (AMD EPYC).", "r²SCAN+rVV10+SOC single point with band energies, 2 runs (6 atoms, 40 k-points, cell with vacuum): 11 s (bands at 13 k-points) and 12 s (with a search for the band edges over many further k-points) on 16 vCPUs (AMD EPYC).", "Together these used 1.7 vCPU-hours."]}}